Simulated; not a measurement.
{"material": "amorphous Si₆₀La₄₀ oxide", "nominal_atomic_percent": {"La": 14.29, "O": 64.29, "Si": 21.43}, "how_its_cells_were_made": "The learned potential PET-MAD-S 1.6 cooled 6 melts of about 98 atoms (starting temperature 3800 to 4300 K) at 83 to 94 K/ps, with its pressure corrected to DFT's, to 45% of their starting temperature, and then to 300 K in a few ps. VASP, in r²SCAN+rVV10 without spin, then relaxed each glass's atoms and volume at 0 K. Springs kept the hot anions from pairing. So fast a quench leaves more disorder than a real glass has, and the composition may really crystallise or unmix.", "cell": "Number 3 of 6. One cell's values scatter about the glass's.", "atoms_in_the_cell": {"La": 14, "O": 63, "Si": 21}, "structure": {"method": "A learned potential's quench, last relaxed in r²SCAN+rVV10 by our DFT code.", "cubic_cell_side_angstrom": 11.016, "positions_angstrom": {"La": [[8.3, 1.73, 9.84], [7.5, 4.81, 7.87], [0.8, 0.3, 4.02], [6.91, 8.29, 2.07], [0.36, 6.42, 8.12], [4.3, 2.65, 7.57], [8.23, 0.77, 6.37], [10.49, 3.62, 1.93], [3.79, 1.06, 0.11], [2.17, 5.91, 0.49], [10.64, 7.62, 2.91], [6.42, 7.93, 5.83], [8.66, 9.01, 9.19], [4.98, 0.22, 4.14]], "O": [[6.28, 9.36, 4.08], [10.72, 2.76, 5.96], [2.94, 10.58, 5.28], [9.48, 4.59, 4.34], [1.03, 10.32, 9.53], [2.45, 2.76, 6.25], [9.78, 5.01, 7.01], [5.64, 0.71, 6.55], [5.86, 3.89, 1.44], [5.48, 4.09, 6.07], [3.28, 3.3, 1.17], [2.66, 2.47, 9.61], [2.6, 5.61, 9.1], [2.8, 9.59, 0.32], [10.47, 8.47, 7.52], [2.8, 5.8, 4.17], [10.18, 10.48, 5.54], [3.15, 8.76, 9.09], [8.21, 9.27, 6.65], [4.49, 3.64, 3.64], [4.35, 8.07, 2.22], [7.35, 1.21, 4.18], [0.77, 4.08, 10.85], [9.86, 1.61, 3.21], [9.69, 0.18, 8.37], [3.73, 8.08, 4.58], [6.45, 8.71, 10.76], [4.3, 6.89, 7.55], [9.14, 8.52, 1.16], [0.98, 1.03, 7.52], [0.77, 5.49, 2.64], [1.91, 7.84, 2.0], [6.86, 7.25, 8.58], [7.27, 6.3, 0.01], [3.12, 10.48, 2.58], [7.62, 5.95, 5.76], [7.02, 4.28, 3.9], [4.01, 5.68, 2.04], [0.8, 3.6, 8.19], [9.33, 10.78, 10.89], [8.11, 6.68, 3.25], [0.12, 1.75, 9.9], [2.36, 8.42, 6.7], [4.75, 6.67, 10.17], [7.9, 2.17, 1.66], [8.53, 4.11, 10.17], [9.77, 7.84, 5.01], [1.05, 7.73, 10.24], [5.31, 6.17, 4.19], [4.94, 9.36, 7.32], [4.43, 0.5, 8.87], [9.63, 5.59, 1.1], [1.16, 8.96, 4.35], [6.09, 1.93, 10.7], [7.79, 2.55, 7.77], [7.0, 10.75, 8.55], [10.92, 10.18, 2.11], [8.29, 10.65, 2.29], [5.35, 1.3, 2.01], [9.46, 6.5, 9.54], [5.11, 4.58, 8.67], [0.76, 5.14, 5.38], [1.3, 3.26, 3.56]], "Si": [[1.17, 3.04, 9.7], [5.54, 4.52, 4.55], [4.36, 4.06, 2.05], [2.52, 9.02, 5.17], [1.04, 2.55, 6.93], [1.54, 4.82, 3.94], [9.77, 8.99, 6.11], [0.18, 0.48, 8.82], [6.29, 7.25, 10.1], [1.9, 9.06, 10.06], [3.66, 8.39, 7.65], [9.53, 10.09, 1.3], [3.93, 6.79, 3.44], [8.06, 5.47, 4.28], [8.78, 5.62, 10.76], [3.0, 9.03, 1.87], [10.37, 4.37, 5.69], [8.34, 1.15, 2.93], [5.52, 10.83, 7.92], [6.31, 2.35, 1.23], [4.17, 5.86, 8.85]]}}, "density": {"method": "The volume that VASP's r²SCAN+rVV10 gave after the learned potential's quench.", "known_error": "It was 4% from the measured density (root mean square) in 45 oxide glasses and dense films.", "g_per_cm3": 4.4}, "thermal_conductivity": {"method": "Calculated by the harmonic theory of Allen and Feldman, in r²SCAN+rVV10 without spin, by our plane-wave PAW DFT code. That relaxed the cell's atoms again at its volume, to 0.003 eV/Å, and found its force constants by perturbation theory, at 500 eV and Γ. They were interpolated to 4×4×4 wavevectors, with the long-ranged forces of the Born charges. A mode's diffusivity sums its couplings to the others by the heat flux, and we gave that sum's delta function a Gaussian's standard deviation of 1.3 meV, which is four spacings of the lower half of the modes. The modes have Bose–Einstein statistics, and the structure is frozen at every temperature. Anharmonicity, the long free paths of sound waves, any electrons' heat and a film's interfaces are left out.", "known_error": "It usually reads low, and it failed its check on films. For about 55 bulk oxide glasses at room temperature, it gave a median 0.8 of the measured value, and 0.65 to 1.1 for eight in ten. About a quarter of those were measured as diffusivities, which we multiplied by our own heat capacities. For 19 oxide and nitride films the median was 0.8 too, but that range was 0.5 to 1.6, and it predicted the changes between one laboratory's films no better than assuming none. In–Zn and In–Ga–Zn oxides read 0.45 to 0.75, and no oxide of Hf or Zr could be checked. Other temperatures are nearly unchecked, and the cold values can be much lower still, as Si₃N₄'s was at 100 K.", "at_300_k_w_per_m_k": 0.645, "along_x_y_and_z_at_300_k_w_per_m_k": [0.653, 0.625, 0.656], "by_temperature_w_per_m_k": {"100 K": 0.348, "150 K": 0.464, "200 K": 0.544, "250 K": 0.602, "300 K": 0.645, "400 K": 0.703, "500 K": 0.739, "600 K": 0.762}}, "dielectric_response": {"method": "Perturbation theory in r²SCAN+rVV10 by our DFT code, on a shifted 2×2×2 mesh, with the ions' part from the harmonic modes at Γ. One soft mode can dominate that part in a cell.", "known_error": "These weren't themselves checked against measurements. In 356 oxide cells both constants were a median 2% above those of a method in VASP, whose static constant erred by about 25% against measured oxides. That one was 1.6 to 1.8 times too high for five of nine films with much La or Zr, and only 0.4 to 0.6 of the four highest measured constants, those of Nb₂O₅, SrTa₂O₆, LaLuO₃ and a bismuth borate.", "electronic_dielectric_constant": 3.17, "static_dielectric_constant": 12.4, "mean_born_charges_e": {"La": 4.03, "O": -1.98, "Si": 3.25}}, "run_times": ["r²SCAN+rVV10 relaxation, perturbation theory with a field and Allen–Feldman sums in our DFT code (98 atoms): 483 s on 16 vCPUs (AMD EPYC)."]}